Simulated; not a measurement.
{"formula": "Nb3Mo2", "space_group": "I4/mmm", "property": "relaxed structure and formation energy", "method": {"name": "r²SCAN", "program": "dft", "known_error": "On alloys and other crystals with few anions or none in our tests, it missed measured formation enthalpies by 0.05 eV per atom and volumes by 1.5% on average. Its competing phases and elements may have used one too. Put on one zero, their energies agreed within 0.13 meV per atom in nine of ten, but about one magnetic run in fifty ended in another state."}, "notes": ["A learned potential took the relaxation's first steps, and DFT finished it. No distortion of lower symmetry was looked for, except any that an order of spins or orbitals brings, so the crystal may be unstable against one.", "The hull is built from a list of measured and predicted phases of these elements, in the same method. Most of those were relaxed by a learned potential and then loosely by DFT, which in a few left the potential's cell as it was.", "In our tests the cohesive energies of 22 transition metals missed by 0.4 eV per atom on average, and a compound carries its elements' errors in proportion.", "The states at the Fermi level are averaged over about 0.1 eV.", "A label such as Nb1 counts that element's sites, in the structure's order.", "The formation energy is relative to bcc Nb and bcc Mo.", "Our list of phases has no other structure of this formula, so none was compared."], "values": {"formation_energy_eV_per_atom": -0.117, "energy_above_hull_meV_per_atom": 0, "cohesive_energy_eV_per_atom": 6.23, "band_gap_eV": 0.0, "states_at_fermi_level_per_eV_per_atom": 0.63, "unenhanced_sommerfeld_coefficient_mJ_per_K2_per_mol_of_atoms": 1.48, "density_g_per_cm3": 9.23, "volume_Å3_per_atom": 16.93, "magnetic_order": "none", "dimensions_of_bonding": 3, "is_polar": false, "nearest_neighbours_Å": {"Nb–Mo": 2.76}, "neighbours": {"Nb1": "8 Mo at 2.80 Å and 6 Nb (2 at 3.18 and 4 at 3.23 Å)", "Nb2": "5 Mo (4 at 2.76 and 1 at 3.31 Å) and 9 Nb (4 at 2.88, 1 at 3.18 and 4 at 3.23 Å)", "Mo": "9 Nb (4 at 2.76, 4 at 2.80 and 1 at 3.31 Å) and 5 Mo (4 at 3.23 and 1 at 3.24 Å)"}, "lowest_mixture_of_other_formulas": [{"formula": "Nb5Mo3", "space_group": "P4/mmm", "share_of_atoms": 0.64, "formation_energy_eV_per_atom": -0.11, "structure_is_from": "OQMD"}, {"formula": "Nb5Mo4", "space_group": "P-3m1", "share_of_atoms": 0.36, "formation_energy_eV_per_atom": -0.125, "structure_is_by_analogy": true}], "energy_above_that_mixture_meV_per_atom": -1}, "measured": ["Measured on Nb0.6Mo0.4 (alloy, bcc, Im-3m): Sommerfeld coefficient 2.87 mJ/(K²·mol of atoms)."], "structure": {"cell": {"a": 3.231, "c": 16.217}, "sites": [["Nb", "2a", 0, 0, 0], ["Nb", "4e", 0, 0, 0.1959], ["Mo", "4e", 0, 0, 0.4]], "relaxed_in": "r²SCAN", "before_relaxation": {"source": "a calculated one from the Alexandria database", "space_group": "I4/mmm", "cell": {"a": 3.241, "c": 16.299}, "sites": [["Nb", "2a", 0, 0, 0], ["Nb", "4e", 0, 0, 0.1962], ["Mo", "4e", 0, 0, 0.4001]]}}, "notes_on_the_results": {"notes": ["The relaxed crystal is itself among the listed phases, one from Alexandria.", "No lower state came from starting with parallel or opposed spins."]}, "run_times": {"relaxation_and_ground_state": ["The learned potential PET-MAD, first guess at the structure, which DFT may not use (5 atoms): 14 s on 4 vCPUs (AMD EPYC).", "r²SCAN single point, 11 runs: from 7 s (5 atoms, 100 k-points, spin-polarised) to 26 s (10 atoms, 256 k-points, spin-polarised, light settings) on 4 vCPUs (AMD EPYC), summing to 2.4 min.", "r²SCAN single point (10 atoms, 288 k-points, spin-polarised, light settings): 12 s on 16 vCPUs (AMD EPYC).", "r²SCAN relaxation (5 atoms, 512 k-points, 6 steps): 13 s on 4 vCPUs (AMD EPYC).", "r²SCAN single point with band energies (5 atoms, 576 k-points, bands at 255 k-points): 10 s on 4 vCPUs (AMD EPYC).", "Together these used 15 vCPU-minutes."]}}